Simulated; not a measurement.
{"formula": "RbLiHgF6", "space_group": "P312", "property": "refractive index and optical absorption", "method": {"name": "r²SCAN by independent particles, moved to HSE06's gap, without excitons, local fields, phonons or spin–orbit coupling", "program": "dft", "known_error": "We have no test on magnets, and in our tests on 54 other crystals with direct gaps over 1.2 eV, it missed the refractive index measured below the gap by 3% on average."}, "notes": ["In a magnet one shift for all transitions is crude, and those within an ion's own shell, which colour many such crystals, are missing. If p, d or f levels of Hg form a band edge, spin–orbit coupling mixes them, which can brighten a weak or forbidden transition, though not one that parity forbids, and can shrink the spread between polarisations.", "Spin–orbit coupling, which is left out, narrows the band gap by an estimated 0.07 eV, and may move the onsets by as much.", "The onsets share the error of HSE06's gap. We have no test on such magnets, and in our tests on 44 magnetic insulators of 3d metals HSE06 missed the measured gap by 0.7 eV on average.", "Coordinates of k are in the reciprocal axes of the conventional cell.", "The remaining notes are on the crystal's structure and ground state.", "The gap of a halide in r²SCAN is typically 25 to 35% too narrow, by our tests.", "r²SCAN can choose the wrong magnetic order, or give one to a crystal that really has none."], "caution": "The crystal's structure or ground state is in some doubt; see the notes after the results.", "values": {"refractive_index_at_long_wavelengths": 1.71, "electronic_permittivity": 2.93, "refractive_index_at_589_nm": 1.83, "refractive_index_at_589_nm_by_polarisation": {"across c": 1.87, "along c": 1.76}, "birefringence_at_long_wavelengths": 0.077, "birefringence_at_589_nm": 0.109, "abbe_number": null, "onset_of_direct_absorption_at_1_per_μm_eV": 3.17, "onset_above_band_gap_eV": 0.71, "onset_of_direct_absorption_at_10_per_μm_eV": 3.33, "direct_absorption_at_589_nm_per_μm": 0, "efficiency_of_an_ideal_solar_cell_0.5_μm_thick_by_direct_absorption_percent": 2.2}, "structure": {"cell": {"a": 5.401, "c": 6.19}, "sites": [["Rb", "1a", 0, 0, 0], ["Li", "1d", "1/3", "2/3", 0.5], ["Hg", "1f", "2/3", "1/3", 0.5], ["F", "6l", 0.0065, 0.3735, 0.6847]], "relaxed_in": "r²SCAN", "starting_structure": "a calculated one from the Alexandria database"}, "ground_state": {"method": "r²SCAN", "program": "dft", "energy_above_hull_meV_per_atom": 35, "magnetic_order": "ferromagnetic", "kind_of_order_is_decided_in_this_method": false}, "notes_on_the_results": {"notes": ["Every transition is moved up by 1.32 eV, which makes the least direct gap 3.14 eV, as in HSE06. The band gap in HSE06 is 2.46 eV, and without a phonon or the flip of a spin nothing is absorbed between the two.", "The transition across r²SCAN's least direct gap, at a point near k = (0.66, −0.33, 0.07), is weak: its Kane energy 2|p|²/m is 0.04 eV, as a mean over polarisations (0.00 across c and 0.12 along c). No transition at that point up to 3.0 eV higher has a mean Kane energy of 1 eV.", "Some polarisation reaches 1 per μm at 3.14 eV, and at 3.22 eV all of them do, a spread of 0.08 eV. By axis, it is first reached at 3.22 eV across c and 3.14 eV along c.", "Up to 10 eV, the mean ε₂, smoothed by 0.1 eV, has peaks of 5.4 at 3.8 eV, 5.7 at 4.8 eV and 0.98 at 9.5 eV.", "The mean index rises by 0.1219 from 656 to 486 nm, for an Abbe number of 6.8, which doesn't count, since with the flip of a spin the crystal could absorb some of that light across its band gap.", "Sunlight (AM1.5G) offers 6.7 mA/cm² above the band gap of 2.46 eV, of which a film 500 nm thick on a mirror, with no reflection at its front, absorbs 1.2 by direct transitions. With only the radiative loss of a perfect absorber with that gap, a film's efficiency would be 2.2%.", "The remaining notes are on the crystal's structure and ground state.", "The magnetic order is undecided, since the lowest states are too close to rank with confidence."]}, "run_times": {"this_property": ["HSE06 single point with band energies (9 atoms, 4×4×4 k-mesh, bands at 3 k-points, spin-polarised): 44 s on 16 vCPUs (Intel Xeon).", "r²SCAN single point with independent-particle optics (9 atoms, 294 k-points, 70 bands, k·p interpolation between the k-points, spin-polarised): 1.8 min on 4 vCPUs (Intel Xeon).", "r²SCAN single point with independent-particle optics (9 atoms, 294 k-points, 1 k-point for the optics, 15 empty bands, spin-polarised): 76 s on 4 vCPUs (Intel Xeon).", "Together these used 24 vCPU-minutes."]}}